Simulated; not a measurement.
{"material": "amorphous Ge₀.₉Ta₀.₁O₂.₀₅ on 4H-SiC", "family": "amorphous insulators on GaN and silicon carbide", "design": {"channel": "4H-SiC", "host": "Ge", "guest": "Ta", "share": 0.1, "nitrogen": 0}, "what": "one periodic stack of amorphous Ge₀.₉Ta₀.₁O₂.₀₅ and 4H-SiC(0001), with two interfaces", "formula": "Ta4C120Ge32H24O86Si120", "method": "Quenched from the melt with the learned potential PET-MAD, and partly relaxed in r²SCAN with the channel's inner planes held. The barriers use this stack's line-up, HSE06 edges for the channel, and dielectric-dependent PBE0 edges for the vibrating glass. The channel is two mirrored halves, whose backs are capped with hydrogen and face each other across a gap.", "check_against_measurements": {"summary": "Barriers for holes were compared with 18 photoemission values from three groups, mostly of simple oxides on GaN. A change of insulator within one group's values was 0.63 eV off, against 1.03 eV for predicting no change, but among the metal oxides alone it was hardly better than predicting no change. Barriers for electrons failed the same check (1.6 eV off, no better than no change), and oxynitrides, the interface's own dipole and the other properties are unchecked.", "properties": {"barrier for holes": {"bar": "missed, with an error in a change of 0.63 eV, where 0.5 was allowed and predicting no change gives 1.03", "least_change_taken_as_resolved": "0.65 eV"}}, "failed": {"barrier for electrons": "an error in a change of 1.63 eV, against a bar of 0.50 and 1.60 for predicting no change"}}, "known_limit": "Against 12 measured cases on GaN and SiC, ten of this method's conduction edges were within about 0.8 eV, as often high as low. MgO's was about 3 eV too low, and that of an oxide of Al and Ti 1.5 eV too high. So a change in the barrier for electrons between insulators was no better than predicting none.", "caveats": ["By our own rule, a cell is partly crystallised if its cations' strongest Bragg peak is over half a perfect crystal's. Glassy ones have 0.15 to 0.4 of it, and some lie between.", "The hybrid's gaps of these glasses can miss those of real films by about 2 eV either way. Silica's is 9.9 eV against a measured 8.9 (Afanas'ev and Stesmans, 2000), and MgO's barriers on GaN are 2.3 eV for holes and 0.1 for electrons, against a measured 1.2 and 2.8 (Supardan and colleagues, 2019)."], "quench_ps": 13.8, "partly_crystallised": false, "strongest_bragg_peak_of_the_cations": 0.219, "barriers_ev": {"electrons": 0.292, "holes": 3.205}, "r2scan_gap_at_one_k_point_ev": 2.278, "largest_force_left_ev_angstrom": 0.047, "structure_from_learned_potential": {"lattice_angstrom": [[9.228, 5.328, 0.0], [-9.228, 5.328, 0.0], [0.0, 0.0, 47.581]], "sites_fractional": [["Si", 0.0031, 0.5042, 0.5752], ["Si", 0.1685, 0.836, 0.5763], ["Si", 0.0017, 0.0078, 0.5763], ["Si", 0.1689, 0.3371, 0.5748], ["Si", 0.3389, 0.6756, 0.576], ["Si", 0.333, 0.1744, 0.5773], ["Si", 0.5018, 0.5031, 0.576], ["Si", 0.666, 0.8326, 0.5764], ["Si", 0.5036, 0.0123, 0.5761], ["Si", 0.6772, 0.3422, 0.5761], ["Si", 0.8437, 0.6741, 0.5779], ["Si", 0.836, 0.17, 0.5753], ["C", 0.1703, 0.6702, 0.5628], ["C", 0.3331, 0.0057, 0.5636], ["C", 0.1682, 0.1715, 0.562], ["C", 0.336, 0.505, 0.5628], ["C", 0.5039, 0.8418, 0.563], ["C", 0.5045, 0.3372, 0.564], ["C", 0.6713, 0.6678, 0.5637], ["C", 0.8322, 0.0011, 0.5631], ["C", 0.6724, 0.1736, 0.5624], ["C", 0.8395, 0.508, 0.5622], ["C", 0.0038, 0.8407, 0.5634], ["C", 0.0025, 0.3367, 0.5625], ["Si", 0.1673, 0.6672, 0.5231], ["Si", 0.3327, 0.001, 0.5236], ["Si", 0.1669, 0.167, 0.5229], ["Si", 0.3337, 0.5008, 0.5231], ["Si", 0.5007, 0.8351, 0.5233], ["Si", 0.5008, 0.334, 0.5237], ["Si", 0.6678, 0.6664, 0.5236], ["Si", 0.8326, 0.9997, 0.5233], ["Si", 0.6676, 0.1677, 0.523], ["Si", 0.8342, 0.5017, 0.5231], ["Si", 0.0004, 0.8346, 0.5236], ["Si", 0.0003, 0.3338, 0.5228], ["C", 0.1667, 0.5, 0.5099], ["C", 0.3333, 0.8333, 0.5099], ["C", 0.1667, 1.0, 0.5099], ["C", 0.3333, 0.3333, 0.5099], ["C", 0.5, 0.6667, 0.5099], ["C", 0.5, 0.1667, 0.5099], ["C", 0.6667, 0.5, 0.5099], ["C", 0.8333, 0.8333, 0.5099], ["C", 0.6667, 1.0, 0.5099], ["C", 0.8333, 0.3333, 0.5099], ["C", 0.0, 0.6667, 0.5099], ["C", 0.0, 0.1667, 0.5099], ["Si", 0.1667, 0.5, 0.4701], ["Si", 0.3333, 0.8333, 0.4701], ["Si", 0.1667, 1.0, 0.4701], ["Si", 0.3333, 0.3333, 0.4701], ["Si", 0.5, 0.6667, 0.4701], ["Si", 0.5, 0.1667, 0.4701], ["Si", 0.6667, 0.5, 0.4701], ["Si", 0.8333, 0.8333, 0.4701], ["Si", 0.6667, 1.0, 0.4701], ["Si", 0.8333, 0.3333, 0.4701], ["Si", 0.0, 0.6667, 0.4701], ["Si", 0.0, 0.1667, 0.4701], ["C", 0.1667, 0.6667, 0.4569], ["C", 0.3333, 0.0, 0.4569], ["C", 0.1667, 0.1667, 0.4569], ["C", 0.3333, 0.5, 0.4569], ["C", 0.5, 0.8333, 0.4569], ["C", 0.5, 0.3333, 0.4569], ["C", 0.6667, 0.6667, 0.4569], ["C", 0.8333, 0.0, 0.4569], ["C", 0.6667, 0.1667, 0.4569], ["C", 0.8333, 0.5, 0.4569], ["C", 0.0, 0.8333, 0.4569], ["C", 0.0, 0.3333, 0.4569], ["Si", 0.1667, 0.6667, 0.4172], ["Si", 0.3333, 0.0, 0.4172], ["Si", 0.1667, 0.1667, 0.4172], ["Si", 0.3333, 0.5, 0.4172], ["Si", 0.5, 0.8333, 0.4172], ["Si", 0.5, 0.3333, 0.4172], ["Si", 0.6667, 0.6667, 0.4172], ["Si", 0.8333, 0.0, 0.4172], ["Si", 0.6667, 0.1667, 0.4172], ["Si", 0.8333, 0.5, 0.4172], ["Si", 0.0, 0.8333, 0.4172], ["Si", 0.0, 0.3333, 0.4172], ["C", 1.0, 0.5, 0.4041], ["C", 0.1667, 0.8333, 0.4041], ["C", 0.0, 0.0, 0.4041], ["C", 0.1667, 0.3333, 0.4041], ["C", 0.3333, 0.6667, 0.4041], ["C", 0.3333, 0.1667, 0.4041], ["C", 0.5, 0.5, 0.4041], ["C", 0.6667, 0.8333, 0.4041], ["C", 0.5, 1.0, 0.4041], ["C", 0.6667, 0.3333, 0.4041], ["C", 0.8333, 0.6667, 0.4041], ["C", 0.8333, 0.1667, 0.4041], ["Si", 1.0, 0.5, 0.3643], ["Si", 0.1667, 0.8333, 0.3643], ["Si", 0.0, 0.0, 0.3643], ["Si", 0.1667, 0.3333, 0.3643], ["Si", 0.3333, 0.6667, 0.3643], ["Si", 0.3333, 0.1667, 0.3643], ["Si", 0.5, 0.5, 0.3643], ["Si", 0.6667, 0.8333, 0.3643], ["Si", 0.5, 1.0, 0.3643], ["Si", 0.6667, 0.3333, 0.3643], ["Si", 0.8333, 0.6667, 0.3643], ["Si", 0.8333, 0.1667, 0.3643], ["C", 0.1667, 0.6667, 0.351], ["C", 0.3333, 0.0, 0.351], ["C", 0.1667, 0.1667, 0.351], ["C", 0.3333, 0.5, 0.351], ["C", 0.5, 0.8333, 0.351], ["C", 0.5, 0.3333, 0.351], ["C", 0.6667, 0.6667, 0.351], ["C", 0.8333, 0.0, 0.351], ["C", 0.6667, 0.1667, 0.351], ["C", 0.8333, 0.5, 0.351], ["C", 0.0, 0.8333, 0.351], ["C", 0.0, 0.3333, 0.351], ["H", 0.1667, 0.6667, 0.3285], ["H", 0.3333, 0.0, 0.3285], ["H", 0.1667, 0.1667, 0.3285], ["H", 0.3333, 0.5, 0.3285], ["H", 0.5, 0.8333, 0.3285], ["H", 0.5, 0.3333, 0.3285], ["H", 0.6667, 0.6667, 0.3285], ["H", 0.8333, 0.0, 0.3285], ["H", 0.6667, 0.1667, 0.3285], ["H", 0.8333, 0.5, 0.3285], ["H", 0.0, 0.8333, 0.3285], ["H", 0.0, 0.3333, 0.3285], ["Si", 0.9995, 0.5074, 0.9987], ["Si", 0.1624, 0.8295, 0.0015], ["Si", 0.0049, 0.0044, 0.9979], ["Si", 0.1675, 0.3354, 0.0004], ["Si", 0.3324, 0.6662, 0.002], ["Si", 0.3306, 0.1625, 0.0001], ["Si", 0.4984, 0.5009, 0.0002], ["Si", 0.6644, 0.8385, 0.9997], ["Si", 0.4985, 0.0003, 0.001], ["Si", 0.6655, 0.3324, 1.0], ["Si", 0.8298, 0.6661, 0.0002], ["Si", 0.8317, 0.1756, 0.9979], ["C", 0.1663, 0.6662, 0.0142], ["C", 0.3311, 0.9979, 0.0137], ["C", 0.1667, 0.1682, 0.0131], ["C", 0.3336, 0.4998, 0.0142], ["C", 0.4988, 0.8344, 0.0141], ["C", 0.4981, 0.3333, 0.0123], ["C", 0.6645, 0.6692, 0.0124], ["C", 0.8359, 0.006, 0.0107], ["C", 0.6652, 0.1672, 0.0137], ["C", 0.8309, 0.5006, 0.0134], ["C", 0.9962, 0.8345, 0.0131], ["C", 0.0003, 0.338, 0.0118], ["Si", 0.1662, 0.6662, 0.0533], ["Si", 0.333, 0.9996, 0.0531], ["Si", 0.1663, 0.1666, 0.0527], ["Si", 0.3334, 0.4996, 0.0534], ["Si", 0.4999, 0.8337, 0.0533], ["Si", 0.4996, 0.3333, 0.0526], ["Si", 0.6663, 0.6672, 0.0527], ["Si", 0.8343, 0.0016, 0.0518], ["Si", 0.6669, 0.1669, 0.0529], ["Si", 0.8332, 0.5001, 0.0528], ["Si", 0.999, 0.8338, 0.0527], ["Si", 0.9997, 0.3342, 0.0522], ["C", 0.1667, 0.5, 0.066], ["C", 0.3333, 0.8333, 0.066], ["C", 0.1667, 1.0, 0.066], ["C", 0.3333, 0.3333, 0.066], ["C", 0.5, 0.6667, 0.066], ["C", 0.5, 0.1667, 0.066], ["C", 0.6667, 0.5, 0.066], ["C", 0.8333, 0.8333, 0.066], ["C", 0.6667, 1.0, 0.066], ["C", 0.8333, 0.3333, 0.066], ["C", 0.0, 0.6667, 0.066], ["C", 0.0, 0.1667, 0.066], ["Si", 0.1667, 0.5, 0.1058], ["Si", 0.3333, 0.8333, 0.1058], ["Si", 0.1667, 1.0, 0.1058], ["Si", 0.3333, 0.3333, 0.1058], ["Si", 0.5, 0.6667, 0.1058], ["Si", 0.5, 0.1667, 0.1058], ["Si", 0.6667, 0.5, 0.1058], ["Si", 0.8333, 0.8333, 0.1058], ["Si", 0.6667, 1.0, 0.1058], ["Si", 0.8333, 0.3333, 0.1058], ["Si", 0.0, 0.6667, 0.1058], ["Si", 0.0, 0.1667, 0.1058], ["C", 0.1667, 0.6667, 0.1191], ["C", 0.3333, 0.0, 0.1191], ["C", 0.1667, 0.1667, 0.1191], ["C", 0.3333, 0.5, 0.1191], ["C", 0.5, 0.8333, 0.1191], ["C", 0.5, 0.3333, 0.1191], ["C", 0.6667, 0.6667, 0.1191], ["C", 0.8333, 0.0, 0.1191], ["C", 0.6667, 0.1667, 0.1191], ["C", 0.8333, 0.5, 0.1191], ["C", 0.0, 0.8333, 0.1191], ["C", 0.0, 0.3333, 0.1191], ["Si", 0.1667, 0.6667, 0.1588], ["Si", 0.3333, 0.0, 0.1588], ["Si", 0.1667, 0.1667, 0.1588], ["Si", 0.3333, 0.5, 0.1588], ["Si", 0.5, 0.8333, 0.1588], ["Si", 0.5, 0.3333, 0.1588], ["Si", 0.6667, 0.6667, 0.1588], ["Si", 0.8333, 0.0, 0.1588], ["Si", 0.6667, 0.1667, 0.1588], ["Si", 0.8333, 0.5, 0.1588], ["Si", 0.0, 0.8333, 0.1588], ["Si", 0.0, 0.3333, 0.1588], ["C", 1.0, 0.5, 0.1719], ["C", 0.1667, 0.8333, 0.1719], ["C", 0.0, 0.0, 0.1719], ["C", 0.1667, 0.3333, 0.1719], ["C", 0.3333, 0.6667, 0.1719], ["C", 0.3333, 0.1667, 0.1719], ["C", 0.5, 0.5, 0.1719], ["C", 0.6667, 0.8333, 0.1719], ["C", 0.5, 1.0, 0.1719], ["C", 0.6667, 0.3333, 0.1719], ["C", 0.8333, 0.6667, 0.1719], ["C", 0.8333, 0.1667, 0.1719], ["Si", 1.0, 0.5, 0.2117], ["Si", 0.1667, 0.8333, 0.2117], ["Si", 0.0, 0.0, 0.2117], ["Si", 0.1667, 0.3333, 0.2117], ["Si", 0.3333, 0.6667, 0.2117], ["Si", 0.3333, 0.1667, 0.2117], ["Si", 0.5, 0.5, 0.2117], ["Si", 0.6667, 0.8333, 0.2117], ["Si", 0.5, 1.0, 0.2117], ["Si", 0.6667, 0.3333, 0.2117], ["Si", 0.8333, 0.6667, 0.2117], ["Si", 0.8333, 0.1667, 0.2117], ["C", 0.1667, 0.6667, 0.2249], ["C", 0.3333, 0.0, 0.2249], ["C", 0.1667, 0.1667, 0.2249], ["C", 0.3333, 0.5, 0.2249], ["C", 0.5, 0.8333, 0.2249], ["C", 0.5, 0.3333, 0.2249], ["C", 0.6667, 0.6667, 0.2249], ["C", 0.8333, 0.0, 0.2249], ["C", 0.6667, 0.1667, 0.2249], ["C", 0.8333, 0.5, 0.2249], ["C", 0.0, 0.8333, 0.2249], ["C", 0.0, 0.3333, 0.2249], ["H", 0.1667, 0.6667, 0.2474], ["H", 0.3333, 0.0, 0.2474], ["H", 0.1667, 0.1667, 0.2474], ["H", 0.3333, 0.5, 0.2474], ["H", 0.5, 0.8333, 0.2474], ["H", 0.5, 0.3333, 0.2474], ["H", 0.6667, 0.6667, 0.2474], ["H", 0.8333, 0.0, 0.2474], ["H", 0.6667, 0.1667, 0.2474], ["H", 0.8333, 0.5, 0.2474], ["H", 0.0, 0.8333, 0.2474], ["H", 0.0, 0.3333, 0.2474], ["O", 0.4023, 0.4994, 0.7038], ["O", 0.0296, 0.017, 0.9634], ["O", 0.4686, 0.2787, 0.7125], ["O", 0.9122, 0.5417, 0.6553], ["O", 0.0586, 0.5955, 0.8016], ["O", 0.7714, 0.4137, 0.8282], ["Ge", 0.0372, 0.5781, 0.7209], ["Ge", 0.2873, 0.8817, 0.6794], ["O", 0.8747, 0.0254, 0.6587], ["O", 0.1047, 0.3439, 0.8681], ["O", 0.6928, 0.0403, 0.9205], ["O", 0.8502, 0.183, 0.6103], ["O", 0.9175, 0.7248, 0.8324], ["O", 0.6661, 0.7015, 0.7888], ["Ge", 0.6883, 0.9032, 0.6714], ["O", 0.482, 0.1318, 0.8178], ["Ge", 0.503, 0.4208, 0.6894], ["Ge", 0.0075, 0.0593, 0.6867], ["O", 0.6986, 0.2478, 0.6574], ["O", 0.8593, 0.7166, 0.9139], ["O", 0.997, 0.0278, 0.6101], ["O", 0.3017, 0.1462, 0.7569], ["O", 0.1496, 0.0561, 0.7025], ["Ge", 0.4453, 0.2487, 0.9008], ["Ta", 0.7541, 0.2845, 0.9339], ["O", 0.5193, 0.9824, 0.7525], ["O", 0.8105, 0.479, 0.9255], ["Ge", 0.9388, 0.5744, 0.8285], ["Ge", 0.0206, 0.6916, 0.6325], ["O", 0.6926, 0.1671, 0.7898], ["O", 0.8479, 0.8617, 0.6957], ["O", 0.9687, 0.3204, 0.6537], ["O", 0.3236, 0.2728, 0.8095], ["Ge", 0.4912, 0.6672, 0.6283], ["O", 0.5746, 0.7141, 0.6634], ["O", 0.6628, 0.3251, 0.9659], ["Ge", 0.4041, 0.3093, 0.7758], ["O", 0.4917, 0.507, 0.9644], ["O", 0.3561, 0.6884, 0.6102], ["Ge", 0.8384, 0.3802, 0.6352], ["O", 0.4161, 0.23, 0.8647], ["O", 0.8215, 0.2013, 0.9642], ["O", 0.1224, 0.89, 0.9221], ["O", 0.5238, 0.7337, 0.7383], ["O", 0.3133, 0.6451, 0.8717], ["O", 0.6875, 0.5449, 0.6841], ["O", 0.134, 0.1977, 0.6551], ["Ge", 0.9839, 0.3362, 0.6906], ["O", 0.6735, 0.9839, 0.7026], ["O", 0.5913, 0.6899, 0.9192], ["O", 0.3256, 0.1421, 0.9663], ["O", 0.1411, 0.8131, 0.968], ["Ta", 0.1268, 0.5222, 0.8849], ["O", 0.1589, 0.6594, 0.7485], ["Ge", 0.6501, 0.2879, 0.8045], ["O", 0.4004, 0.0442, 0.6625], ["Ta", 0.0087, 0.6924, 0.9375], ["Ta", 0.686, 0.5877, 0.9298], ["O", 0.161, 0.3268, 0.6102], ["O", 0.164, 0.8179, 0.6104], ["O", 0.4792, 0.5036, 0.6113], ["Ge", 0.9886, 0.1673, 0.6303], ["O", 0.1095, 0.6314, 0.9147], ["O", 0.8979, 0.3968, 0.7149], ["O", 0.3365, 0.6557, 0.9676], ["Ge", 0.5569, 0.0883, 0.6437], ["O", 0.4252, 0.8126, 0.9203], ["O", 0.5749, 0.2021, 0.9136], ["O", 0.9992, 0.5057, 0.61], ["O", 0.7135, 0.6185, 0.7382], ["O", 0.934, 0.3306, 0.9082], ["O", 0.3651, 0.7674, 0.6838], ["O", 0.3252, 0.5153, 0.6497], ["O", 0.9086, 0.0385, 0.8916], ["O", 0.8193, 0.6594, 0.9654], ["O", 0.5006, 0.9977, 0.9665], ["O", 0.1469, 0.5159, 0.6976], ["Ge", 0.307, 0.3221, 0.634], ["O", 0.9749, 0.6959, 0.7135], ["Ge", 0.7189, 0.9791, 0.8862], ["O", 0.5903, 0.3709, 0.7807], ["O", 0.1866, 0.3485, 0.9657], ["Ge", 0.9424, 0.2129, 0.8816], ["Ge", 0.0195, 0.8884, 0.8139], ["O", 0.6012, 0.9022, 0.8081], ["Ge", 0.5225, 0.9899, 0.7898], ["O", 0.6515, 0.8037, 0.6103], ["Ge", 0.3375, 0.1522, 0.8327], ["Ge", 0.5768, 0.626, 0.757], ["Ge", 0.1646, 0.7503, 0.7803], ["Ge", 0.4528, 0.6969, 0.8976], ["O", 0.7685, 0.1354, 0.8652], ["O", 0.9921, 0.1936, 0.7061], ["O", 0.3061, 0.5164, 0.9147], ["Ge", 0.3128, 0.1127, 0.7208], ["O", 0.8702, 0.6838, 0.6122], ["O", 0.1693, 0.9961, 0.8358], ["O", 0.4385, 0.3358, 0.6576], ["O", 0.7815, 0.97, 0.7585], ["O", 0.3076, 0.9472, 0.7146], ["O", 0.7011, 0.355, 0.6099], ["O", 0.3253, 0.1974, 0.6111], ["Ge", 0.8068, 0.6833, 0.7067], ["Ge", 0.1824, 0.0466, 0.9417], ["O", 0.5465, 0.4346, 0.9077], ["O", 0.996, 0.532, 0.9652], ["Ge", 0.3282, 0.5046, 0.9505], ["O", 0.333, 0.8608, 0.7957], ["O", 0.2722, 0.1815, 0.9155], ["Ge", 0.6288, 0.9239, 0.7371], ["O", 0.1164, 0.797, 0.6638], ["O", 0.4123, 0.4645, 0.7622], ["O", 0.0709, 0.8487, 0.7812], ["O", 0.5987, 0.9521, 0.6474], ["O", 0.0165, 0.5551, 0.8596], ["Ge", 0.5628, 0.9113, 0.9441], ["O", 0.9073, 0.9639, 0.811], ["Ge", 0.7434, 0.8903, 0.7923], ["O", 0.5912, 0.8161, 0.873], ["O", 0.6524, 0.8446, 0.9654], ["O", 0.5022, 0.0487, 0.6088], ["Ge", 0.3358, 0.5908, 0.6835]]}, "structure_after_r2scan": {"lattice_angstrom": [[9.228, 5.328, 0.0], [-9.228, 5.328, 0.0], [0.0, 0.0, 47.581]], "sites_fractional": [["Si", 0.002, 0.5002, 0.5749], ["Si", 0.1667, 0.8322, 0.5768], ["Si", 0.0, 0.0033, 0.5758], ["Si", 0.1664, 0.3321, 0.5743], ["Si", 0.3381, 0.6711, 0.5761], ["Si", 0.3318, 0.1703, 0.5764], ["Si", 0.5005, 0.4984, 0.5752], ["Si", 0.6652, 0.8281, 0.5758], ["Si", 0.5036, 0.0045, 0.5763], ["Si", 0.6743, 0.3368, 0.5756], ["Si", 0.842, 0.669, 0.5778], ["Si", 0.8336, 0.1657, 0.5749], ["C", 0.1696, 0.667, 0.563], ["C", 0.3336, 0.0017, 0.5643], ["C", 0.1664, 0.1672, 0.5616], ["C", 0.3342, 0.5009, 0.5628], ["C", 0.5025, 0.8365, 0.5627], ["C", 0.5033, 0.3336, 0.5634], ["C", 0.6702, 0.6636, 0.5634], ["C", 0.8309, 0.9977, 0.5629], ["C", 0.6694, 0.1685, 0.5624], ["C", 0.8378, 0.5031, 0.5622], ["C", 0.0025, 0.837, 0.5634], ["C", 0.0005, 0.333, 0.5624], ["Si", 0.1673, 0.6668, 0.5232], ["Si", 0.3328, 0.0001, 0.5238], ["Si", 0.1665, 0.1662, 0.5227], ["Si", 0.3333, 0.5001, 0.523], ["Si", 0.5004, 0.8342, 0.5232], ["Si", 0.5008, 0.3335, 0.5233], ["Si", 0.6678, 0.6656, 0.5234], ["Si", 0.8323, 0.9992, 0.5231], ["Si", 0.6672, 0.1667, 0.5229], ["Si", 0.834, 0.501, 0.523], ["Si", 0.0003, 0.834, 0.5235], ["Si", 0.9999, 0.3333, 0.5227], ["C", 0.1667, 0.5, 0.5099], ["C", 0.3333, 0.8333, 0.5099], ["C", 0.1667, 1.0, 0.5099], ["C", 0.3333, 0.3333, 0.5099], ["C", 0.5, 0.6667, 0.5099], ["C", 0.5, 0.1667, 0.5099], ["C", 0.6667, 0.5, 0.5099], ["C", 0.8333, 0.8333, 0.5099], ["C", 0.6667, 1.0, 0.5099], ["C", 0.8333, 0.3333, 0.5099], ["C", 0.0, 0.6667, 0.5099], ["C", 0.0, 0.1667, 0.5099], ["Si", 0.1667, 0.5, 0.4701], ["Si", 0.3333, 0.8333, 0.4701], ["Si", 0.1667, 1.0, 0.4701], ["Si", 0.3333, 0.3333, 0.4701], ["Si", 0.5, 0.6667, 0.4701], ["Si", 0.5, 0.1667, 0.4701], ["Si", 0.6667, 0.5, 0.4701], ["Si", 0.8333, 0.8333, 0.4701], ["Si", 0.6667, 1.0, 0.4701], ["Si", 0.8333, 0.3333, 0.4701], ["Si", 0.0, 0.6667, 0.4701], ["Si", 0.0, 0.1667, 0.4701], ["C", 0.1667, 0.6667, 0.4569], ["C", 0.3333, 0.0, 0.4569], ["C", 0.1667, 0.1667, 0.4569], ["C", 0.3333, 0.5, 0.4569], ["C", 0.5, 0.8333, 0.4569], ["C", 0.5, 0.3333, 0.4569], ["C", 0.6667, 0.6667, 0.4569], ["C", 0.8333, 0.0, 0.4569], ["C", 0.6667, 0.1667, 0.4569], ["C", 0.8333, 0.5, 0.4569], ["C", 0.0, 0.8333, 0.4569], ["C", 0.0, 0.3333, 0.4569], ["Si", 0.1667, 0.6667, 0.4172], ["Si", 0.3333, 0.0, 0.4172], ["Si", 0.1667, 0.1667, 0.4172], ["Si", 0.3333, 0.5, 0.4172], ["Si", 0.5, 0.8333, 0.4172], ["Si", 0.5, 0.3333, 0.4172], ["Si", 0.6667, 0.6667, 0.4172], ["Si", 0.8333, 0.0, 0.4172], ["Si", 0.6667, 0.1667, 0.4172], ["Si", 0.8333, 0.5, 0.4172], ["Si", 0.0, 0.8333, 0.4172], ["Si", 0.0, 0.3333, 0.4172], ["C", 1.0, 0.5, 0.4041], ["C", 0.1667, 0.8333, 0.4041], ["C", 0.0, 0.0, 0.4041], ["C", 0.1667, 0.3333, 0.4041], ["C", 0.3333, 0.6667, 0.4041], ["C", 0.3333, 0.1667, 0.4041], ["C", 0.5, 0.5, 0.4041], ["C", 0.6667, 0.8333, 0.4041], ["C", 0.5, 1.0, 0.4041], ["C", 0.6667, 0.3333, 0.4041], ["C", 0.8333, 0.6667, 0.4041], ["C", 0.8333, 0.1667, 0.4041], ["Si", 1.0, 0.5, 0.3643], ["Si", 0.1667, 0.8333, 0.3643], ["Si", 0.0, 0.0, 0.3643], ["Si", 0.1667, 0.3333, 0.3643], ["Si", 0.3333, 0.6667, 0.3643], ["Si", 0.3333, 0.1667, 0.3643], ["Si", 0.5, 0.5, 0.3643], ["Si", 0.6667, 0.8333, 0.3643], ["Si", 0.5, 1.0, 0.3643], ["Si", 0.6667, 0.3333, 0.3643], ["Si", 0.8333, 0.6667, 0.3643], ["Si", 0.8333, 0.1667, 0.3643], ["C", 0.1667, 0.6667, 0.351], ["C", 0.3333, 0.0, 0.351], ["C", 0.1667, 0.1667, 0.351], ["C", 0.3333, 0.5, 0.351], ["C", 0.5, 0.8333, 0.351], ["C", 0.5, 0.3333, 0.351], ["C", 0.6667, 0.6667, 0.351], ["C", 0.8333, 0.0, 0.351], ["C", 0.6667, 0.1667, 0.351], ["C", 0.8333, 0.5, 0.351], ["C", 0.0, 0.8333, 0.351], ["C", 0.0, 0.3333, 0.351], ["H", 0.1667, 0.6667, 0.3285], ["H", 0.3333, 0.0, 0.3285], ["H", 0.1667, 0.1667, 0.3285], ["H", 0.3333, 0.5, 0.3285], ["H", 0.5, 0.8333, 0.3285], ["H", 0.5, 0.3333, 0.3285], ["H", 0.6667, 0.6667, 0.3285], ["H", 0.8333, 0.0, 0.3285], ["H", 0.6667, 0.1667, 0.3285], ["H", 0.8333, 0.5, 0.3285], ["H", 0.0, 0.8333, 0.3285], ["H", 0.0, 0.3333, 0.3285], ["Si", 0.9993, 0.5052, 0.9991], ["Si", 0.1616, 0.8275, 0.0013], ["Si", 0.0027, 0.0008, 0.9983], ["Si", 0.1656, 0.332, 0.0007], ["Si", 0.3313, 0.6645, 0.0022], ["Si", 0.3294, 0.1597, 0.0003], ["Si", 0.498, 0.4988, 0.0006], ["Si", 0.6632, 0.8354, 0.9997], ["Si", 0.4968, 0.9976, 0.0011], ["Si", 0.6638, 0.3296, 0.0], ["Si", 0.8292, 0.6635, 0.0002], ["Si", 0.8298, 0.172, 0.9983], ["C", 0.1658, 0.6649, 0.0142], ["C", 0.3301, 0.9955, 0.0138], ["C", 0.1654, 0.1656, 0.0132], ["C", 0.3325, 0.4977, 0.0142], ["C", 0.4981, 0.8323, 0.014], ["C", 0.4972, 0.3312, 0.0123], ["C", 0.6643, 0.6673, 0.0124], ["C", 0.8341, 0.003, 0.0107], ["C", 0.6635, 0.1648, 0.0137], ["C", 0.8299, 0.4981, 0.0132], ["C", 0.9954, 0.8317, 0.0131], ["C", 0.999, 0.3353, 0.0118], ["Si", 0.1663, 0.6662, 0.0533], ["Si", 0.3328, 0.9989, 0.0531], ["Si", 0.1661, 0.1662, 0.0528], ["Si", 0.3332, 0.4992, 0.0534], ["Si", 0.4997, 0.8334, 0.0533], ["Si", 0.4994, 0.3328, 0.0526], ["Si", 0.6664, 0.6669, 0.0527], ["Si", 0.8339, 0.001, 0.0519], ["Si", 0.6664, 0.1664, 0.0529], ["Si", 0.8329, 0.4995, 0.0527], ["Si", 0.9988, 0.8331, 0.0527], ["Si", 0.9995, 0.3337, 0.0523], ["C", 0.1667, 0.5, 0.066], ["C", 0.3333, 0.8333, 0.066], ["C", 0.1667, 1.0, 0.066], ["C", 0.3333, 0.3333, 0.066], ["C", 0.5, 0.6667, 0.066], ["C", 0.5, 0.1667, 0.066], ["C", 0.6667, 0.5, 0.066], ["C", 0.8333, 0.8333, 0.066], ["C", 0.6667, 1.0, 0.066], ["C", 0.8333, 0.3333, 0.066], ["C", 0.0, 0.6667, 0.066], ["C", 0.0, 0.1667, 0.066], ["Si", 0.1667, 0.5, 0.1058], ["Si", 0.3333, 0.8333, 0.1058], ["Si", 0.1667, 1.0, 0.1058], ["Si", 0.3333, 0.3333, 0.1058], ["Si", 0.5, 0.6667, 0.1058], ["Si", 0.5, 0.1667, 0.1058], ["Si", 0.6667, 0.5, 0.1058], ["Si", 0.8333, 0.8333, 0.1058], ["Si", 0.6667, 1.0, 0.1058], ["Si", 0.8333, 0.3333, 0.1058], ["Si", 0.0, 0.6667, 0.1058], ["Si", 0.0, 0.1667, 0.1058], ["C", 0.1667, 0.6667, 0.1191], ["C", 0.3333, 0.0, 0.1191], ["C", 0.1667, 0.1667, 0.1191], ["C", 0.3333, 0.5, 0.1191], ["C", 0.5, 0.8333, 0.1191], ["C", 0.5, 0.3333, 0.1191], ["C", 0.6667, 0.6667, 0.1191], ["C", 0.8333, 0.0, 0.1191], ["C", 0.6667, 0.1667, 0.1191], ["C", 0.8333, 0.5, 0.1191], ["C", 0.0, 0.8333, 0.1191], ["C", 0.0, 0.3333, 0.1191], ["Si", 0.1667, 0.6667, 0.1588], ["Si", 0.3333, 0.0, 0.1588], ["Si", 0.1667, 0.1667, 0.1588], ["Si", 0.3333, 0.5, 0.1588], ["Si", 0.5, 0.8333, 0.1588], ["Si", 0.5, 0.3333, 0.1588], ["Si", 0.6667, 0.6667, 0.1588], ["Si", 0.8333, 0.0, 0.1588], ["Si", 0.6667, 0.1667, 0.1588], ["Si", 0.8333, 0.5, 0.1588], ["Si", 0.0, 0.8333, 0.1588], ["Si", 0.0, 0.3333, 0.1588], ["C", 1.0, 0.5, 0.1719], ["C", 0.1667, 0.8333, 0.1719], ["C", 0.0, 0.0, 0.1719], ["C", 0.1667, 0.3333, 0.1719], ["C", 0.3333, 0.6667, 0.1719], ["C", 0.3333, 0.1667, 0.1719], ["C", 0.5, 0.5, 0.1719], ["C", 0.6667, 0.8333, 0.1719], ["C", 0.5, 1.0, 0.1719], ["C", 0.6667, 0.3333, 0.1719], ["C", 0.8333, 0.6667, 0.1719], ["C", 0.8333, 0.1667, 0.1719], ["Si", 1.0, 0.5, 0.2117], ["Si", 0.1667, 0.8333, 0.2117], ["Si", 0.0, 0.0, 0.2117], ["Si", 0.1667, 0.3333, 0.2117], ["Si", 0.3333, 0.6667, 0.2117], ["Si", 0.3333, 0.1667, 0.2117], ["Si", 0.5, 0.5, 0.2117], ["Si", 0.6667, 0.8333, 0.2117], ["Si", 0.5, 1.0, 0.2117], ["Si", 0.6667, 0.3333, 0.2117], ["Si", 0.8333, 0.6667, 0.2117], ["Si", 0.8333, 0.1667, 0.2117], ["C", 0.1667, 0.6667, 0.2249], ["C", 0.3333, 0.0, 0.2249], ["C", 0.1667, 0.1667, 0.2249], ["C", 0.3333, 0.5, 0.2249], ["C", 0.5, 0.8333, 0.2249], ["C", 0.5, 0.3333, 0.2249], ["C", 0.6667, 0.6667, 0.2249], ["C", 0.8333, 0.0, 0.2249], ["C", 0.6667, 0.1667, 0.2249], ["C", 0.8333, 0.5, 0.2249], ["C", 0.0, 0.8333, 0.2249], ["C", 0.0, 0.3333, 0.2249], ["H", 0.1667, 0.6667, 0.2474], ["H", 0.3333, 0.0, 0.2474], ["H", 0.1667, 0.1667, 0.2474], ["H", 0.3333, 0.5, 0.2474], ["H", 0.5, 0.8333, 0.2474], ["H", 0.5, 0.3333, 0.2474], ["H", 0.6667, 0.6667, 0.2474], ["H", 0.8333, 0.0, 0.2474], ["H", 0.6667, 0.1667, 0.2474], ["H", 0.8333, 0.5, 0.2474], ["H", 0.0, 0.8333, 0.2474], ["H", 0.0, 0.3333, 0.2474], ["O", 0.3844, 0.4551, 0.7031], ["O", 0.0243, 0.0087, 0.9638], ["O", 0.4499, 0.2331, 0.712], ["O", 0.8952, 0.5208, 0.6545], ["O", 0.0443, 0.5429, 0.8015], ["O", 0.7594, 0.3609, 0.8279], ["Ge", 0.0345, 0.5611, 0.7205], ["Ge", 0.2935, 0.8446, 0.6794], ["O", 0.8893, 0.0062, 0.6612], ["O", 0.1217, 0.3166, 0.8759], ["O", 0.6842, 0.0327, 0.9205], ["O", 0.8462, 0.1763, 0.6103], ["O", 0.9177, 0.672, 0.8366], ["O", 0.6881, 0.6387, 0.7887], ["Ge", 0.7045, 0.8645, 0.675], ["O", 0.4653, 0.0958, 0.8306], ["Ge", 0.4854, 0.3754, 0.689], ["Ge", 0.0455, 0.0869, 0.6834], ["O", 0.6905, 0.2248, 0.6572], ["O", 0.857, 0.6992, 0.9129], ["O", 0.9928, 0.0207, 0.6099], ["O", 0.278, 0.0931, 0.7564], ["O", 0.1369, 0.0193, 0.7008], ["Ge", 0.4321, 0.2389, 0.9031], ["Ta", 0.7445, 0.2702, 0.9343], ["O", 0.5195, 0.916, 0.7538], ["O", 0.8094, 0.4652, 0.9254], ["Ge", 0.9276, 0.517, 0.8295], ["Ge", 0.0165, 0.6662, 0.6311], ["O", 0.6544, 0.0805, 0.7992], ["O", 0.8065, 0.7938, 0.6953], ["O", 0.9613, 0.302, 0.6537], ["O", 0.2969, 0.2141, 0.8097], ["Ge", 0.4956, 0.6625, 0.6278], ["O", 0.5721, 0.683, 0.6622], ["O", 0.6578, 0.3203, 0.9657], ["Ge", 0.387, 0.2461, 0.7773], ["O", 0.4917, 0.505, 0.9647], ["O", 0.3568, 0.6806, 0.6106], ["Ge", 0.8234, 0.3599, 0.635], ["O", 0.3896, 0.2355, 0.8674], ["O", 0.8166, 0.1944, 0.9645], ["O", 0.1158, 0.8782, 0.9219], ["O", 0.5422, 0.6789, 0.7391], ["O", 0.3123, 0.6247, 0.8716], ["O", 0.6689, 0.488, 0.683], ["O", 0.1399, 0.1974, 0.6536], ["Ge", 0.9808, 0.3252, 0.6903], ["O", 0.6817, 0.9469, 0.7057], ["O", 0.5975, 0.6864, 0.9177], ["O", 0.3232, 0.1361, 0.9665], ["O", 0.1428, 0.8141, 0.9675], ["Ta", 0.1313, 0.4979, 0.8873], ["O", 0.1487, 0.6325, 0.7492], ["Ge", 0.6195, 0.2135, 0.8108], ["O", 0.4046, 0.0077, 0.663], ["Ta", 0.0074, 0.6807, 0.9372], ["Ta", 0.6852, 0.5802, 0.9304], ["O", 0.1566, 0.3186, 0.6097], ["O", 0.1569, 0.8105, 0.6107], ["O", 0.478, 0.495, 0.6109], ["Ge", 0.986, 0.1597, 0.6295], ["O", 0.1046, 0.6184, 0.9133], ["O", 0.8932, 0.3794, 0.7148], ["O", 0.3357, 0.6534, 0.9676], ["Ge", 0.5641, 0.0538, 0.645], ["O", 0.423, 0.8022, 0.92], ["O", 0.5631, 0.19, 0.9136], ["O", 0.9984, 0.4986, 0.6101], ["O", 0.7088, 0.543, 0.7374], ["O", 0.9348, 0.3144, 0.9114], ["O", 0.3808, 0.742, 0.6865], ["O", 0.3184, 0.4958, 0.6488], ["O", 0.9032, 0.0116, 0.898], ["O", 0.8188, 0.6537, 0.9651], ["O", 0.4975, 0.9926, 0.9664], ["O", 0.1442, 0.502, 0.6968], ["Ge", 0.3148, 0.3249, 0.6319], ["O", 0.9682, 0.6729, 0.7114], ["Ge", 0.7216, 0.9667, 0.8878], ["O", 0.5641, 0.2787, 0.7824], ["O", 0.1833, 0.3439, 0.9659], ["Ge", 0.9537, 0.1911, 0.8881], ["Ge", 0.0165, 0.8417, 0.8202], ["O", 0.5807, 0.805, 0.8065], ["Ge", 0.5112, 0.905, 0.7905], ["O", 0.6516, 0.7974, 0.6095], ["Ge", 0.3204, 0.1238, 0.8383], ["Ge", 0.5856, 0.5637, 0.7579], ["Ge", 0.1525, 0.705, 0.7828], ["Ge", 0.4539, 0.689, 0.8974], ["O", 0.7936, 0.1249, 0.8667], ["O", 0.0146, 0.1981, 0.706], ["O", 0.3097, 0.5104, 0.916], ["Ge", 0.2966, 0.0683, 0.7205], ["O", 0.8679, 0.6719, 0.6119], ["O", 0.1587, 0.9588, 0.8423], ["O", 0.4233, 0.3027, 0.6566], ["O", 0.7878, 0.9174, 0.7618], ["O", 0.2926, 0.9051, 0.7143], ["O", 0.6932, 0.3425, 0.6095], ["O", 0.3224, 0.1923, 0.6099], ["Ge", 0.7863, 0.6274, 0.7051], ["Ge", 0.1756, 0.0302, 0.9434], ["O", 0.5386, 0.4235, 0.9103], ["O", 0.9995, 0.5318, 0.9655], ["Ge", 0.3275, 0.5001, 0.9518], ["O", 0.3242, 0.8107, 0.7979], ["O", 0.2578, 0.1664, 0.917], ["Ge", 0.6403, 0.8697, 0.7386], ["O", 0.1292, 0.7406, 0.6629], ["O", 0.4162, 0.4102, 0.7636], ["O", 0.0705, 0.8119, 0.7868], ["O", 0.6211, 0.9317, 0.6514], ["O", 0.0116, 0.4959, 0.8592], ["Ge", 0.5565, 0.902, 0.9445], ["O", 0.895, 0.9053, 0.8159], ["Ge", 0.7435, 0.8224, 0.7941], ["O", 0.5874, 0.8133, 0.8726], ["O", 0.6499, 0.8382, 0.9652], ["O", 0.5118, 0.0204, 0.61], ["Ge", 0.3344, 0.5616, 0.6835]]}, "definitions": "The barrier for holes is the channel's valence edge less the insulator's, and that for electrons is the insulator's conduction edge less the channel's. By our own rule, the glass's valence edge passes over one filled level for every 20 anions, which in oxides usually puts it 0.2 to 0.7 eV under the highest, and with nitrogen can put it further. Its conduction edge passes over up to as many empty levels that are spread over fewer than ten atoms.", "run_times": ["r²SCAN and HSE06 on the channel's crystal (8 atoms): 8 s on 16 vCPUs (Intel Xeon).", "melt, quench and vibrations of the glass with PET-MAD, 6 runs (113 atoms): 2,566 to 3,112 s each on 4 vCPUs (AMD EPYC).", "r²SCAN relaxation of the glass in the DFT code, 6 runs (113 atoms): 136 to 574 s each on 16 vCPUs (AMD EPYC, Intel Xeon).", "levels of the glass in the DFT code, once with HSE06 and twice with dielectric-dependent PBE0, 6 runs (113 atoms): 417 to 1,131 s each on 16 vCPUs (AMD EPYC, Intel Xeon).", "melt and quench of the insulator on the channel with PET-MAD, 10 runs (290 atoms): 890 to 2,941 s each on 16 vCPUs (AMD EPYC, Intel Xeon).", "r²SCAN relaxation of the stack in the DFT code, 10 runs (386 atoms): 218 to 754 s each on 16 vCPUs (AMD EPYC, Intel Xeon)."]}